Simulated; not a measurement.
{"formula": "Ba2YInTe5", "space_group": "Cmc2_1", "property": "relaxed structure and ground state", "method": {"name": "LDA", "program": "dft", "in_general": "The crystal is relaxed with density functional theory in a plane-wave PAW code, using LDA, the local density approximation, with spin. DFT starts from a learned potential's guess (PET-MAD or PET-OMat) where that lies near the starting structure, and from the starting structure too where the guess goes far. A few collinear magnetic orders are tried wherever a moment survives, and the relaxation keeps the starting symmetry unless such an order lowers it. All this is at 0 K, for perfectly ordered crystals, without zero-point energy, spin–orbit coupling, a Hubbard U or long-range dispersion forces.", "caveats": ["Spin–orbit coupling, which is left out, may narrow or close this gap. In our tests on 257 tellurides, pooled over methods from PBE and r²SCAN to hybrids and G₀W₀, it took 0.2 eV off the gap in the median, and up to 0.6.", "Its PAW files were made for PBE, and in tests two programs' LDA formation energies typically differed by 0.01 eV per atom, and by 0.02 in oxides."]}, "structure": {"cell": {"a": 4.465, "b": 19.747, "c": 13.778}, "sites": [["Ba", "4a", 0, 0.1188, 0], ["Ba", "4a", 0, 0.1308, 0.3684], ["Y", "4a", 0, 0.2089, 0.6671], ["In", "4a", 0, 0.4449, 0.2463], ["Te", "4a", 0, 0.0489, 0.6247], ["Te", "4a", 0, 0.2919, 0.0218], ["Te", "4a", 0, 0.3095, 0.3219], ["Te", "4a", 0, 0.3578, 0.6822], ["Te", "4a", 0, 0.4949, 0.9235]], "relaxed_in": "LDA", "starting_structure": "a measured one from the Crystallography Open Database", "before_relaxation": {"space_group": "Cmc2_1", "cell": {"a": 4.514, "b": 20.087, "c": 14.093}, "sites": [["Ba", "4a", 0, 0.119, 0], ["Ba", "4a", 0, 0.1306, 0.3666], ["Y", "4a", 0, 0.2092, 0.6642], ["In", "4a", 0, 0.4444, 0.2483], ["Te", "4a", 0, 0.0492, 0.6314], ["Te", "4a", 0, 0.292, 0.0205], ["Te", "4a", 0, 0.31, 0.3173], ["Te", "4a", 0, 0.3569, 0.6813], ["Te", "4a", 0, 0.4957, 0.9205]]}}, "values": {"volume_Å3_per_atom": 33.74, "density_g_per_cm3": 6.1, "formation_energy_eV_per_atom": -1.33, "band_gap_eV": 0.59, "least_direct_gap_eV": 0.59, "magnetic_order": "none"}, "measured": ["Measured at 153 K: a = 4.514 Å, b = 20.087 Å and c = 14.093 Å (Yin et al., Inorganic Chemistry, 2012; COD 4330894). The relaxed volume is 4.9% smaller. In the measured cell, the relaxed fractional coordinates put every atom within 0.11 Å of its measured place."], "notes_on_the_results": {"notes": ["Relaxed Ba₂YInTe₅: space group Cmc2_1, 18 atoms in the primitive cell, 33.74 Å³ per atom, 6.10 g/cm³", "Neighbours: Ba1 and Ba2 have 8 Te at 3.39 to 3.88 Å. Y has 6 Te at 2.95 to 3.21 Å [YTe₆ octahedron, angles 83 to 96°]. In has 4 Te (1 at 2.72, 2 at 2.79 and 1 at 2.87 Å) [InTe₄, with angles of 95, 105, 106 and 121°]. Te1 has 2 In at 2.79 Å (106° apart), 1 Y at 3.21 Å and 2 Ba at 3.73 and 3.88 Å. Te2 has 2 Y at 3.00 Å (96° apart) and 3 Ba at 3.43 Å. Te3 has 1 In at 2.87 Å, 2 Y at 3.11 Å and 3 Ba (1 at 3.59 and 2 at 3.61 Å). Te4 has 1 Y at 2.95 Å and 4 Ba (2 at 3.39 and 2 at 3.41 Å). Te5 has 1 In at 2.72 Å and 4 Ba (2 at 3.42 and 2 at 3.48 Å). The shortest Y–In distance is 3.92 Å.", "Formation energy: −1.330 eV per atom, from bcc Ba (space group Im-3m), hcp Y (space group P6_3/mmc), tetragonal In (space group I4/mmm) and trigonal Te (space group P3_121).", "Magnetism: no moments survive from a start with parallel spins.", "Band gap (LDA): 0.59 eV, direct, at Γ. Spin–orbit coupling, which is left out, may narrow or close this gap. In our tests on 257 tellurides, pooled over methods from PBE and r²SCAN to hybrids and G₀W₀, it took 0.2 eV off the gap in the median, and up to 0.6."]}, "run_times": {"this_calculation": ["LDA single point, 2 runs (18 atoms): 38 s (80 k-points) and 54 s (20 k-points, spin-polarised) on 4 vCPUs (AMD EPYC).", "LDA relaxation (18 atoms, 40 k-points, 7 steps): 21 s on 16 vCPUs (AMD EPYC).", "LDA single point with band energies (18 atoms, 80 k-points, bands at 66 k-points): 49 s on 16 vCPUs (Intel Xeon).", "LDA single point with band energies (18 atoms, 80 k-points, bands at 16 k-points): 51 s on 4 vCPUs (AMD EPYC).", "Together these used 28 vCPU-minutes."]}}